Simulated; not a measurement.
{"material": "amorphous SrO on Ga₂AsSb", "family": "amorphous insulators on silicon, germanium and other cubic channels", "design": {"channel": "Ga2AsSb", "host": "Sr", "guest": null, "share": 0.4, "nitrogen": 0}, "what": "one periodic stack of amorphous SrO and Ga₂AsSb(001), with two interfaces", "formula": "Ga48Sr69As20O81Sb20", "method": "A stack is periodic, with two abrupt interfaces on Ga₂AsSb(001), and has no native oxide, interlayer, hydrogen or fixed charge. Both of the channel's faces end in Ga. The insulator has just enough extra anions to take the electrons of the faces' cut bonds. The channel is an unstrained, ordered cell of eight atoms, and not a random alloy. The insulator was melted and quenched between the faces by the learned potential PET-MAD, with every mass set to 25 u, under restraints that keep the channel whole, its back bonds free of anions, the anions apart and the film unpolarised. Then r²SCAN relaxed it for up to about eight steps at one k-point, with the channel's inner planes held, and lined up the two sides by the potentials at their atoms. The insulator's edges are medians over 6 cells of the glass alone, which PET-MAD quenched and r²SCAN relaxed. They are from PBE0 with 1/ε∞ of exact exchange, in one snapshot of PET-MAD's zero-point and 300 K vibrations. The channel's edges are HSE06's at r²SCAN's lattice, with the valence edge raised as spin–orbit coupling raises r²SCAN's. The code is our DFT code, but for the channel's lattice and spin–orbit shift and the glass's ε∞, which are VASP's.", "check_against_measurements": {"summary": "This method failed its check, against internal photoemission from one group on 12 channels and photoemission from seven groups on silicon. Between channels, a change in the insulator's conduction edge over the channel's valence edge was 0.68 eV off (root mean square), where 0.5 was allowed and predicting no change gives 0.70. A change of insulator was 0.69 eV off for electrons, against 0.64, and 0.87 for holes, against 0.92. Without silica, both were about twice as far off as predicting no change. Against internal photoemission, the conduction edges of insulators other than silica lay 0.5 eV too low on silicon, on average, and 0.5 eV too high on germanium. Barriers for holes were 0.7 eV too high on average, and Al₂O₃'s and HfO₂'s on silicon 0.9 to 2.3 eV too high. Nine of the alloy channels weren't compared, SiGe among them. The channel's gap, which the barrier for electrons subtracts, is unchecked, as are the density, the permittivity and the bonds.", "properties": {}}, "caveats": ["The potential feels no long-range field, and it sets where the ions near the interface end up, and so the interface's dipole. Melting eight pairs again in r²SCAN moved their mean barriers by up to 0.7 eV, and the standard errors leave that out.", "A stack has a gap if r²SCAN gives it over 0.3 eV at its one k-point. The others are averaged in, and the mean is unsound if they are the majority.", "By our own rule, a cell is partly crystallised if its cations' strongest Bragg peak is over half a perfect crystal's. Glassy ones have 0.15 to 0.4 of it, and some lie between.", "The hybrid's gaps of these glasses can miss those of real films by about 2 eV either way. Silica's is 9.9 eV against a measured 8.9 (Afanas'ev and Stesmans, 2000)."], "this_stack": {"electron_barrier_ev": 1.338, "hole_barrier_ev": 2.382, "r2scan_gap_at_one_k_point_ev": 1.252}, "mean_of_all_stacks": {"electron_barrier_ev": 1.545, "hole_barrier_ev": 2.175, "percent_with_a_gap": 100.0}, "partly_crystallised": false, "strongest_bragg_peak_of_the_cations": 0.329, "mean_atom_of_the_channel_faces": {"bonds_to_insulator_anions": 2.0, "bonds_to_insulator_cations": 0.0, "bonds_along_the_face": 0.0, "share_with_under_four_bonds": 0.0}, "largest_force_left_ev_angstrom": 0.18, "quench_ps": 13.8, "structure_from_learned_potential": {"lattice_angstrom": [[11.814, 0.0, 0.0], [0.0, 11.814, 0.0], [0.0, 0.0, 39.944]], "sites_fractional": [["Ga", 0.0366, 0.0207, 0.3738], ["Ga", 0.2246, 0.2519, 0.3695], ["Ga", 0.9943, 0.4783, 0.3748], ["Ga", 0.2779, 0.7787, 0.3686], ["Ga", 0.4916, 0.9741, 0.3705], ["Ga", 0.7735, 0.2847, 0.3747], ["Ga", 0.546, 0.5316, 0.3743], ["Ga", 0.7403, 0.7462, 0.372], ["As", 0.1243, 0.3832, 0.3327], ["Sb", 0.3782, 0.1296, 0.3343], ["As", 0.1362, 0.8849, 0.3333], ["Sb", 0.3855, 0.6235, 0.3341], ["As", 0.6366, 0.3846, 0.3358], ["Sb", 0.8725, 0.1206, 0.3381], ["As", 0.6264, 0.8724, 0.3329], ["Sb", 0.886, 0.6289, 0.3368], ["Ga", 0.0058, 0.2463, 0.2979], ["Ga", 0.246, 0.0063, 0.2952], ["Ga", 0.0149, 0.755, 0.2973], ["Ga", 0.2447, 0.5048, 0.2962], ["Ga", 0.5154, 0.2561, 0.2974], ["Ga", 0.7415, 0.0016, 0.2971], ["Ga", 0.5111, 0.7505, 0.2956], ["Ga", 0.7491, 0.5069, 0.2971], ["As", 0.125, 0.125, 0.2588], ["Sb", 0.375, 0.375, 0.2588], ["As", 0.125, 0.625, 0.2588], ["Sb", 0.375, 0.875, 0.2588], ["As", 0.625, 0.125, 0.2588], ["Sb", 0.875, 0.375, 0.2588], ["As", 0.625, 0.625, 0.2588], ["Sb", 0.875, 0.875, 0.2588], ["Ga", 0.0087, 0.0, 0.2218], ["Ga", 0.2413, 0.25, 0.2218], ["Ga", 0.0087, 0.5, 0.2218], ["Ga", 0.2413, 0.75, 0.2218], ["Ga", 0.5087, 0.0, 0.2218], ["Ga", 0.7413, 0.25, 0.2218], ["Ga", 0.5087, 0.5, 0.2218], ["Ga", 0.7413, 0.75, 0.2218], ["As", 0.125, 0.375, 0.1848], ["Sb", 0.375, 0.125, 0.1848], ["As", 0.125, 0.875, 0.1848], ["Sb", 0.375, 0.625, 0.1848], ["As", 0.625, 0.375, 0.1848], ["Sb", 0.875, 0.125, 0.1848], ["As", 0.625, 0.875, 0.1848], ["Sb", 0.875, 0.625, 0.1848], ["Ga", 0.0087, 0.25, 0.1479], ["Ga", 0.2413, 0.0, 0.1479], ["Ga", 0.0087, 0.75, 0.1479], ["Ga", 0.2413, 0.5, 0.1479], ["Ga", 0.5087, 0.25, 0.1479], ["Ga", 0.7413, 0.0, 0.1479], ["Ga", 0.5087, 0.75, 0.1479], ["Ga", 0.7413, 0.5, 0.1479], ["As", 0.125, 0.125, 0.1109], ["Sb", 0.375, 0.375, 0.1109], ["As", 0.125, 0.625, 0.1109], ["Sb", 0.375, 0.875, 0.1109], ["As", 0.625, 0.125, 0.1109], ["Sb", 0.875, 0.375, 0.1109], ["As", 0.625, 0.625, 0.1109], ["Sb", 0.875, 0.875, 0.1109], ["Ga", 0.012, 0.0011, 0.074], ["Ga", 0.2374, 0.2509, 0.072], ["Ga", 0.0094, 0.5004, 0.0739], ["Ga", 0.2465, 0.7465, 0.0726], ["Ga", 0.5032, 0.0067, 0.0738], ["Ga", 0.7395, 0.2514, 0.0742], ["Ga", 0.5085, 0.5024, 0.0727], ["Ga", 0.7341, 0.7551, 0.0745], ["As", 0.1168, 0.375, 0.0342], ["Sb", 0.3756, 0.1312, 0.0338], ["As", 0.1381, 0.8865, 0.0375], ["Sb", 0.3784, 0.6235, 0.0324], ["As", 0.6284, 0.3785, 0.0369], ["Sb", 0.8766, 0.1287, 0.0375], ["As", 0.6173, 0.8812, 0.0368], ["Sb", 0.8743, 0.6336, 0.0398], ["Ga", 0.9671, 0.2783, 0.9959], ["Ga", 0.2736, 0.9805, 0.9941], ["Ga", 0.0251, 0.7507, 0.0064], ["Ga", 0.2163, 0.5192, 0.9979], ["Ga", 0.5257, 0.2504, 0.9978], ["Ga", 0.7198, 0.0274, 0.0027], ["Ga", 0.4823, 0.7825, 0.9967], ["Ga", 0.7673, 0.4874, 0.0027], ["Sr", 0.078, 0.5744, 0.6815], ["Sr", 0.8537, 0.4506, 0.9255], ["Sr", 0.282, 0.6178, 0.5275], ["O", 0.203, 0.0457, 0.9583], ["Sr", 0.1881, 0.9887, 0.6702], ["O", 0.465, 0.3129, 0.9607], ["O", 0.7262, 0.2371, 0.4163], ["O", 0.859, 0.3801, 0.9838], ["Sr", 0.0234, 0.6237, 0.8451], ["O", 0.6279, 0.6524, 0.3907], ["Sr", 0.4263, 0.8422, 0.768], ["O", 0.7724, 0.9752, 0.9618], ["Sr", 0.5728, 0.1255, 0.5711], ["Sr", 0.8735, 0.6148, 0.7705], ["O", 0.6483, 0.4764, 0.5066], ["O", 0.2905, 0.992, 0.4679], ["Sr", 0.4223, 0.1212, 0.6463], ["Sr", 0.6349, 0.6056, 0.8396], ["O", 0.2185, 0.6863, 0.8866], ["Sr", 0.7466, 0.1908, 0.9348], ["O", 0.2544, 0.1896, 0.6788], ["O", 0.0702, 0.4146, 0.7201], ["O", 0.8356, 0.9037, 0.6106], ["O", 0.7546, 0.927, 0.6898], ["O", 0.0109, 0.5271, 0.8992], ["Sr", 0.3459, 0.1182, 0.7355], ["O", 0.894, 0.3699, 0.3871], ["O", 0.4262, 0.9298, 0.8914], ["Sr", 0.2697, 0.5072, 0.4077], ["Sr", 0.7906, 0.3004, 0.5918], ["O", 0.9069, 0.3911, 0.4872], ["Sr", 0.7108, 0.2877, 0.4857], ["O", 0.2777, 0.2596, 0.9056], ["Sr", 0.2721, 0.0442, 0.4123], ["Sr", 0.8133, 0.9894, 0.5143], ["O", 0.3821, 0.8755, 0.3904], ["O", 0.0701, 0.6483, 0.7864], ["Sr", 0.4902, 0.5777, 0.7444], ["Sr", 0.0972, 0.6634, 0.9334], ["Sr", 0.5837, 0.5061, 0.5635], ["Sr", 0.2763, 0.0675, 0.891], ["Sr", 0.3115, 0.2871, 0.8153], ["O", 0.4859, 0.9634, 0.5454], ["Sr", 0.2854, 0.7872, 0.457], ["O", 0.3551, 0.9415, 0.6315], ["O", 0.2742, 0.6175, 0.7275], ["O", 0.7129, 0.4984, 0.7448], ["Sr", 0.6384, 0.0345, 0.7308], ["O", 0.7029, 0.6912, 0.6513], ["O", 0.7884, 0.8259, 0.4083], ["O", 0.4868, 0.5913, 0.8856], ["Sr", 0.1221, 0.7705, 0.7377], ["O", 0.1183, 0.2293, 0.4799], ["O", 0.3731, 0.6723, 0.6366], ["Sr", 0.5698, 0.3173, 0.7408], ["O", 0.2324, 0.4759, 0.9546], ["Sr", 0.5486, 0.9767, 0.9384], ["O", 0.7429, 0.2088, 0.7211], ["O", 0.8293, 0.7708, 0.528], ["Sr", 0.5184, 0.2525, 0.4105], ["Sr", 0.532, 0.025, 0.8457], ["Sr", 0.0261, 0.4803, 0.5863], ["O", 0.9799, 0.2083, 0.9553], ["Sr", 0.3903, 0.7509, 0.9146], ["O", 0.62, 0.1325, 0.9835], ["O", 0.8275, 0.6291, 0.8289], ["Sr", 0.8305, 0.5521, 0.5163], ["O", 0.2859, 0.5029, 0.4709], ["Sr", 0.2565, 0.2656, 0.9619], ["Sr", 0.661, 0.9027, 0.6372], ["O", 0.0596, 0.5102, 0.4152], ["O", 0.0524, 0.9549, 0.4152], ["Sr", 0.2958, 0.3838, 0.6976], ["Sr", 0.0783, 0.5224, 0.4769], ["Sr", 0.4846, 0.0397, 0.4825], ["O", 0.9979, 0.2663, 0.588], ["Sr", 0.5818, 0.8139, 0.4305], ["Sr", 0.8007, 0.7221, 0.5856], ["O", 0.5399, 0.03, 0.4112], ["O", 0.931, 0.6969, 0.7149], ["Sr", 0.8651, 0.3681, 0.7205], ["Sr", 0.495, 0.2718, 0.8967], ["Sr", 0.3406, 0.6241, 0.8414], ["Sr", 0.0673, 0.2692, 0.6506], ["O", 0.5095, 0.0181, 0.7795], ["O", 0.0264, 0.0039, 0.5356], ["Sr", 0.7644, 0.0301, 0.4272], ["Sr", 0.9769, 0.2352, 0.5226], ["O", 0.1393, 0.7845, 0.6719], ["Sr", 0.4282, 0.7909, 0.5914], ["Sr", 0.1846, 0.6952, 0.6166], ["Sr", 0.9974, 0.0088, 0.9656], ["Sr", 0.0826, 0.0271, 0.4753], ["O", 0.5037, 0.2404, 0.471], ["Sr", 0.3004, 0.2946, 0.4721], ["O", 0.6262, 0.4146, 0.6181], ["O", 0.2984, 0.2778, 0.4097], ["O", 0.116, 0.1522, 0.3857], ["Sr", 0.3509, 0.7746, 0.6868], ["Sr", 0.6298, 0.2893, 0.6655], ["Sr", 0.8078, 0.5227, 0.638], ["O", 0.0831, 0.5737, 0.5371], ["Sr", 0.2943, 0.0054, 0.5651], ["O", 0.6007, 0.7064, 0.5741], ["Sr", 0.554, 0.5074, 0.9395], ["O", 0.854, 0.3306, 0.6599], ["Sr", 0.722, 0.7308, 0.708], ["O", 0.6604, 0.94, 0.4755], ["O", 0.0126, 0.0595, 0.6507], ["Sr", 0.8271, 0.1072, 0.6706], ["O", 0.6753, 0.37, 0.9128], ["O", 0.9727, 0.801, 0.9652], ["O", 0.0928, 0.7433, 0.4746], ["O", 0.5249, 0.7604, 0.7221], ["O", 0.171, 0.4462, 0.6368], ["O", 0.614, 0.1077, 0.8984], ["O", 0.4742, 0.7247, 0.4763], ["O", 0.4984, 0.4333, 0.6944], ["O", 0.2397, 0.7927, 0.5639], ["Sr", 0.532, 0.5675, 0.6484], ["Sr", 0.5007, 0.5228, 0.4685], ["Sr", 0.1984, 0.4429, 0.8937], ["O", 0.7572, 0.1771, 0.5432], ["O", 0.3827, 0.1809, 0.5886], ["O", 0.5072, 0.1556, 0.7033], ["O", 0.229, 0.4582, 0.832], ["Sr", 0.01, 0.7541, 0.4187], ["O", 0.4865, 0.6676, 0.8015], ["Sr", 0.605, 0.7976, 0.5191], ["O", 0.1226, 0.6407, 0.9931], ["O", 0.4006, 0.1633, 0.8508], ["Sr", 0.9579, 0.0491, 0.5913], ["O", 0.2723, 0.9228, 0.7297], ["O", 0.379, 0.8817, 0.9769], ["Sr", 0.765, 0.7652, 0.968], ["O", 0.3582, 0.3267, 0.7584], ["O", 0.7334, 0.5646, 0.964], ["Sr", 0.1805, 0.4934, 0.7672], ["Sr", 0.9671, 0.2766, 0.4379], ["O", 0.8835, 0.1137, 0.4714], ["O", 0.65, 0.1199, 0.6292], ["Sr", 0.9345, 0.8191, 0.6603], ["Sr", 0.3054, 0.3656, 0.5949], ["O", 0.9764, 0.6383, 0.6269], ["O", 0.3814, 0.5027, 0.5622], ["O", 0.8239, 0.4997, 0.5759], ["O", 0.2135, 0.7122, 0.4049], ["O", 0.5589, 0.7559, 0.9572], ["Sr", 0.0441, 0.7857, 0.5309], ["O", 0.4824, 0.4643, 0.4106]]}, "structure_after_r2scan": {"lattice_angstrom": [[11.814, 0.0, 0.0], [0.0, 11.814, 0.0], [0.0, 0.0, 39.944]], "sites_fractional": [["Ga", 0.0308, 0.0094, 0.3724], ["Ga", 0.2215, 0.2419, 0.3683], ["Ga", 0.9865, 0.4691, 0.3735], ["Ga", 0.2757, 0.7697, 0.3679], ["Ga", 0.4891, 0.9678, 0.3693], ["Ga", 0.7676, 0.2769, 0.3735], ["Ga", 0.5392, 0.5228, 0.374], ["Ga", 0.7346, 0.7406, 0.3708], ["As", 0.1214, 0.3774, 0.3323], ["Sb", 0.3786, 0.1259, 0.3335], ["As", 0.1345, 0.8784, 0.3326], ["Sb", 0.383, 0.6173, 0.3331], ["As", 0.6339, 0.381, 0.3352], ["Sb", 0.8703, 0.1162, 0.3373], ["As", 0.6246, 0.8688, 0.3318], ["Sb", 0.8829, 0.6247, 0.336], ["Ga", 0.0037, 0.2427, 0.2977], ["Ga", 0.2441, 0.0037, 0.2953], ["Ga", 0.0126, 0.7517, 0.297], ["Ga", 0.2411, 0.5008, 0.296], ["Ga", 0.5145, 0.2544, 0.2972], ["Ga", 0.7394, 0.9996, 0.2967], ["Ga", 0.5085, 0.7473, 0.2954], ["Ga", 0.7462, 0.5045, 0.2968], ["As", 0.125, 0.125, 0.2588], ["Sb", 0.375, 0.375, 0.2588], ["As", 0.125, 0.625, 0.2588], ["Sb", 0.375, 0.875, 0.2588], ["As", 0.625, 0.125, 0.2588], ["Sb", 0.875, 0.375, 0.2588], ["As", 0.625, 0.625, 0.2588], ["Sb", 0.875, 0.875, 0.2588], ["Ga", 0.0087, 0.0, 0.2218], ["Ga", 0.2413, 0.25, 0.2218], ["Ga", 0.0087, 0.5, 0.2218], ["Ga", 0.2413, 0.75, 0.2218], ["Ga", 0.5087, 0.0, 0.2218], ["Ga", 0.7413, 0.25, 0.2218], ["Ga", 0.5087, 0.5, 0.2218], ["Ga", 0.7413, 0.75, 0.2218], ["As", 0.125, 0.375, 0.1848], ["Sb", 0.375, 0.125, 0.1848], ["As", 0.125, 0.875, 0.1848], ["Sb", 0.375, 0.625, 0.1848], ["As", 0.625, 0.375, 0.1848], ["Sb", 0.875, 0.125, 0.1848], ["As", 0.625, 0.875, 0.1848], ["Sb", 0.875, 0.625, 0.1848], ["Ga", 0.0087, 0.25, 0.1479], ["Ga", 0.2413, 0.0, 0.1479], ["Ga", 0.0087, 0.75, 0.1479], ["Ga", 0.2413, 0.5, 0.1479], ["Ga", 0.5087, 0.25, 0.1479], ["Ga", 0.7413, 0.0, 0.1479], ["Ga", 0.5087, 0.75, 0.1479], ["Ga", 0.7413, 0.5, 0.1479], ["As", 0.125, 0.125, 0.1109], ["Sb", 0.375, 0.375, 0.1109], ["As", 0.125, 0.625, 0.1109], ["Sb", 0.375, 0.875, 0.1109], ["As", 0.625, 0.125, 0.1109], ["Sb", 0.875, 0.375, 0.1109], ["As", 0.625, 0.625, 0.1109], ["Sb", 0.875, 0.875, 0.1109], ["Ga", 0.0116, 0.001, 0.0734], ["Ga", 0.2344, 0.2523, 0.0719], ["Ga", 0.0099, 0.5006, 0.0749], ["Ga", 0.2456, 0.746, 0.0729], ["Ga", 0.5029, 0.0057, 0.0732], ["Ga", 0.738, 0.2513, 0.0745], ["Ga", 0.5088, 0.5025, 0.0727], ["Ga", 0.737, 0.7507, 0.0738], ["As", 0.1119, 0.379, 0.0346], ["Sb", 0.3646, 0.124, 0.033], ["As", 0.1335, 0.8787, 0.0363], ["Sb", 0.3754, 0.6219, 0.0327], ["As", 0.6254, 0.3742, 0.0364], ["Sb", 0.8728, 0.128, 0.0371], ["As", 0.6159, 0.8752, 0.0366], ["Sb", 0.8738, 0.6217, 0.038], ["Ga", 0.964, 0.2815, 0.9964], ["Ga", 0.2662, 0.9668, 0.9921], ["Ga", 0.0247, 0.7398, 0.004], ["Ga", 0.2164, 0.5176, 0.9969], ["Ga", 0.5188, 0.2397, 0.999], ["Ga", 0.7186, 0.0197, 0.0022], ["Ga", 0.4792, 0.7772, 0.9958], ["Ga", 0.7658, 0.4737, 0.9994], ["Sr", 0.0745, 0.5403, 0.6791], ["Sr", 0.8344, 0.4608, 0.9191], ["Sr", 0.2424, 0.5878, 0.5273], ["O", 0.1968, 0.0202, 0.9543], ["Sr", 0.1415, 0.9647, 0.6788], ["O", 0.5011, 0.2998, 0.9572], ["O", 0.7193, 0.2242, 0.4143], ["O", 0.8453, 0.3609, 0.9765], ["Sr", 0.0109, 0.5828, 0.8448], ["O", 0.6217, 0.6457, 0.3879], ["Sr", 0.4126, 0.8115, 0.7749], ["O", 0.7641, 0.9667, 0.9608], ["Sr", 0.5423, 0.1026, 0.5718], ["Sr", 0.8256, 0.5796, 0.7765], ["O", 0.6311, 0.4617, 0.5087], ["O", 0.2761, 0.978, 0.4671], ["Sr", 0.3715, 0.0784, 0.6452], ["Sr", 0.6142, 0.5435, 0.8516], ["O", 0.2011, 0.6986, 0.8837], ["Sr", 0.6942, 0.2241, 0.938], ["O", 0.2233, 0.1522, 0.6841], ["O", 0.0349, 0.3715, 0.7135], ["O", 0.8255, 0.8813, 0.6125], ["O", 0.7194, 0.8949, 0.6884], ["O", 0.012, 0.5158, 0.9019], ["Sr", 0.321, 0.0816, 0.7399], ["O", 0.8878, 0.3615, 0.3867], ["O", 0.4275, 0.9161, 0.8899], ["Sr", 0.2617, 0.4972, 0.4078], ["Sr", 0.7688, 0.2733, 0.5923], ["O", 0.8851, 0.3707, 0.4864], ["Sr", 0.689, 0.2722, 0.4888], ["O", 0.2658, 0.248, 0.9063], ["Sr", 0.262, 0.0255, 0.4109], ["Sr", 0.7963, 0.9759, 0.5161], ["O", 0.3806, 0.868, 0.3877], ["O", 0.0264, 0.6, 0.7853], ["Sr", 0.4809, 0.5347, 0.7516], ["Sr", 0.0764, 0.6779, 0.9289], ["Sr", 0.576, 0.4965, 0.5659], ["Sr", 0.2738, 0.0504, 0.8939], ["Sr", 0.2745, 0.2697, 0.8185], ["O", 0.4611, 0.9387, 0.5449], ["Sr", 0.2735, 0.7716, 0.4596], ["O", 0.2451, 0.9284, 0.6243], ["O", 0.2235, 0.5702, 0.7252], ["O", 0.6788, 0.4523, 0.751], ["Sr", 0.6072, 0.0038, 0.7285], ["O", 0.6825, 0.6602, 0.6541], ["O", 0.7801, 0.8167, 0.4078], ["O", 0.4339, 0.5563, 0.8896], ["Sr", 0.0766, 0.7321, 0.7417], ["O", 0.0981, 0.2167, 0.4787], ["O", 0.3557, 0.6784, 0.6404], ["Sr", 0.5421, 0.2762, 0.743], ["O", 0.2556, 0.4554, 0.9574], ["Sr", 0.5507, 0.9691, 0.9378], ["O", 0.7086, 0.1764, 0.7198], ["O", 0.8117, 0.7504, 0.5278], ["Sr", 0.5105, 0.242, 0.4109], ["Sr", 0.5241, 0.0209, 0.846], ["Sr", 0.0166, 0.4528, 0.5892], ["O", 0.0281, 0.2073, 0.9621], ["Sr", 0.3744, 0.7448, 0.9152], ["O", 0.6101, 0.1182, 0.9856], ["O", 0.8055, 0.5816, 0.837], ["Sr", 0.8201, 0.5289, 0.5187], ["O", 0.2691, 0.4818, 0.4712], ["Sr", 0.2303, 0.2446, 0.9632], ["Sr", 0.6376, 0.861, 0.6321], ["O", 0.0512, 0.5115, 0.413], ["O", 0.0483, 0.9446, 0.4139], ["Sr", 0.2759, 0.3449, 0.7008], ["Sr", 0.0572, 0.4976, 0.4742], ["Sr", 0.4693, 0.0227, 0.484], ["O", 0.9659, 0.2394, 0.588], ["Sr", 0.5706, 0.7992, 0.4298], ["Sr", 0.7999, 0.7012, 0.5853], ["O", 0.5356, 0.0196, 0.4104], ["O", 0.886, 0.6747, 0.7211], ["Sr", 0.8269, 0.3376, 0.7188], ["Sr", 0.4695, 0.2761, 0.8936], ["Sr", 0.3164, 0.6059, 0.8421], ["Sr", 0.0474, 0.2443, 0.657], ["O", 0.4923, 0.993, 0.7795], ["O", 0.01, 0.9856, 0.5351], ["Sr", 0.7479, 0.0155, 0.4279], ["Sr", 0.9587, 0.2168, 0.5229], ["O", 0.1033, 0.7606, 0.6789], ["Sr", 0.402, 0.7313, 0.5845], ["Sr", 0.1654, 0.7357, 0.6204], ["Sr", 0.9862, 0.0063, 0.9656], ["Sr", 0.0676, 0.0147, 0.4748], ["O", 0.4884, 0.2246, 0.4708], ["Sr", 0.2837, 0.2745, 0.4704], ["O", 0.5517, 0.3887, 0.618], ["O", 0.2898, 0.2709, 0.4089], ["O", 0.1148, 0.1384, 0.3822], ["Sr", 0.3129, 0.7315, 0.697], ["Sr", 0.5861, 0.2565, 0.664], ["Sr", 0.7886, 0.4997, 0.6397], ["O", 0.0436, 0.5437, 0.5357], ["Sr", 0.2631, 0.9781, 0.5637], ["O", 0.5974, 0.7013, 0.5776], ["Sr", 0.5288, 0.505, 0.943], ["O", 0.8021, 0.3026, 0.658], ["Sr", 0.6877, 0.7102, 0.7104], ["O", 0.6451, 0.9234, 0.4764], ["O", 0.9793, 0.0448, 0.6558], ["Sr", 0.7864, 0.0761, 0.6676], ["O", 0.6492, 0.3995, 0.9008], ["O", 0.9607, 0.7985, 0.965], ["O", 0.0815, 0.7164, 0.4738], ["O", 0.4925, 0.7168, 0.7275], ["O", 0.1662, 0.4054, 0.6385], ["O", 0.5937, 0.1158, 0.8988], ["O", 0.4647, 0.709, 0.4749], ["O", 0.4747, 0.4032, 0.6978], ["O", 0.2118, 0.7675, 0.5588], ["Sr", 0.5027, 0.5493, 0.6545], ["Sr", 0.4846, 0.5069, 0.47], ["Sr", 0.2038, 0.4406, 0.8989], ["O", 0.7251, 0.1608, 0.5423], ["O", 0.3571, 0.1623, 0.59], ["O", 0.4703, 0.1231, 0.7027], ["O", 0.1943, 0.4454, 0.8335], ["Sr", 0.0065, 0.739, 0.4171], ["O", 0.4745, 0.6281, 0.806], ["Sr", 0.5924, 0.7801, 0.5194], ["O", 0.1263, 0.6388, 0.9859], ["O", 0.3837, 0.1514, 0.8497], ["Sr", 0.9621, 0.024, 0.5953], ["O", 0.2485, 0.8823, 0.7379], ["O", 0.3796, 0.8771, 0.9752], ["Sr", 0.7549, 0.7577, 0.9711], ["O", 0.3241, 0.2925, 0.761], ["O", 0.7233, 0.5558, 0.9624], ["Sr", 0.1372, 0.4501, 0.7651], ["Sr", 0.9405, 0.2565, 0.4382], ["O", 0.8674, 0.0959, 0.4724], ["O", 0.6047, 0.0769, 0.6293], ["Sr", 0.8998, 0.784, 0.665], ["Sr", 0.3336, 0.3633, 0.6022], ["O", 0.9604, 0.6124, 0.6286], ["O", 0.3715, 0.5246, 0.5664], ["O", 0.7987, 0.4747, 0.5793], ["O", 0.2132, 0.7065, 0.405], ["O", 0.5508, 0.7422, 0.9559], ["Sr", 0.0226, 0.767, 0.5284], ["O", 0.4764, 0.4566, 0.4106]]}, "definitions": "The barrier for holes is the channel's valence edge less the insulator's, and that for electrons is the insulator's conduction edge less the channel's. By our own rule, the glass's valence edge passes over one filled level for every 20 anions, which in oxides usually puts it 0.2 to 0.7 eV under the highest, and with nitrogen can put it further. Its conduction edge passes over up to as many empty levels that are spread over fewer than ten atoms.", "run_times": ["r²SCAN and HSE06 on the channel's crystal in our DFT code (8 atoms): 91 s on 16 vCPUs (AMD EPYC).", "melt, quench and vibrations of the glass with PET-MAD, 6 runs (100 atoms): 852 to 1,405 s each on 4 vCPUs (AMD EPYC, Intel Xeon).", "r²SCAN relaxation of the glass in our DFT code, 6 runs (100 atoms): 129 to 1,080 s each on 16 vCPUs (AMD EPYC, Intel Xeon).", "levels of the glass in our DFT code, once with HSE06 and twice with dielectric-dependent PBE0, 6 runs (100 atoms): 289 to 394 s each on 16 vCPUs (AMD EPYC, Intel Xeon).", "melt and quench of the insulator on the channel with PET-MAD, 10 runs (238 atoms): 481 to 1,555 s each on 16 vCPUs (AMD EPYC, Intel Xeon).", "r²SCAN relaxation of the stack in our DFT code, 10 runs (238 atoms): 378 to 1,192 s each on 16 vCPUs (AMD EPYC, Intel Xeon)."]}